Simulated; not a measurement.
{"film": "amorphous In–Ga–Zn oxide (In:Ga:Zn = 1:2:1)", "defect": "one added H", "method": "Plane-wave PAW DFT in VASP 6.6.1, with the potentials In_d, Ga_d_GW, Zn, O and H, at 450 eV, in a periodic amorphous cell of about 72 metal atoms, made self-consistent at the one k-point (¼, ¼, ¼). Each run begins with a rough one in PBEsol, which in a charged cell gives a BRMIX warning, as it starts from neutral atoms. Every run is a single point at a structure that r²SCAN relaxed in our DFT code, in a cell that a learned potential had quenched. A defect's structure is a minimum from a search about one site. It needn't be the lowest there, nor its charge the stable one. The cell has one defect for about 100 O, and a uniform background cancels any charge. Its O are matched to the perfect film's by the least movement, which also names any vacant site, and a distance from the defect is from the nearest of that site and its H. r²SCAN and LAK are meta-GGAs, and HSE06 is a screened hybrid. A quadrupole coupling, as NMR sees it, is C_Q = eQV_zz/h, where V_zz is the largest principal value in size of the electric field gradient at the nucleus, with the atoms at rest and no spin. η is that tensor's asymmetry, from 0 to 1, and near 1 the sign of C_Q means little. Q is 2.85783 for ²H, −25.58 for ¹⁷O, 772 for ¹¹⁵In, 107 for ⁷¹Ga and 122 for ⁶⁷Zn, in mb (Pyykkö, Mol. Phys. 116, 1328, 2018), the last good to 8%. The cores are frozen, so their polarisation is left out. The atoms described are any H, any hydroxyl's O, the nearest metal to any H on metal and, where electrons are trapped, the nearby metal or pair of metals whose spheres gain most s electrons in r²SCAN. Beside an H, those must also match the metals that hold the electrons in our DFT code. If that leaves no O or no metal, the most changed one is added, which is that within 4 Å whose 1s level the defect moves most, up or down. In, Ga and Zn count as bonded to O within 2.65, 2.35 and 2.5 Å, and to H within 2.45, 2.2 and 2.25, and H to O within 1.3.", "film's_making": "The film is modelled by 8 cubic, periodic and stoichiometric cells of 171 atoms, with no surface and no hydrogen of their own. A learned potential cooled each from a melt, at 10 K/ps from 1,900 to 700 K, at no pressure. r²SCAN relaxed the cells to zero pressure, though a cube keeps a shear stress of about 1 GPa, and aged them: it put a vacancy (neutral, and +2) or a proton at each O, or a hydride beside each metal atom, relaxed, undid that and relaxed again, and kept any form that was over 0.04 eV lower with no O–O or metal–metal bond. A wider search can still find lower ones. A sputtered or ALD film isn't made so, and its structure may differ.", "known_errors": "Against PySCF's r²SCAN with all electrons in 11 small molecules, the gradients at In, Ga and Zn were on average 10 to 12% too small with the usual potentials, and 2 to 4% with semicore ones, which free the next s and p shells. With either they were about 4% too small at O, and 3% too large at H. In four cells of amorphous InGaZnO₄, semicore potentials raised In's by 10%, Ga's by 9% and Zn's by 4%. No value here is corrected for that. In five defects' cells with the usual potentials, a cutoff of 600 eV or four k-points moved an element's in r²SCAN by under 1% on average. No larger cell was tried, and no second code has repeated a film.", "lab_check": "Against seven measured couplings of Zn, Ga and O in crystalline oxides and hydroxides, r²SCAN's median miss was 20%, which misses our bar of 15%, LAK's 20% and HSE06's 18%. r²SCAN's were 20 to 26% too small at three Ga, 43% at the one Zn, and up to 17% too large at three O. With semicore potentials, which we tried afterwards, its median miss was 18%. We found none at In or H, or in a film.", "series": "Quadrupole couplings: added H atoms in amorphous In–Ga–Zn oxide (In:Ga:Zn = 1:2:1)", "cell": {"name": "cell 1, site 132", "atoms_with_no_defect": "In18 Ga36 Zn18 O99", "side_Å": 12.86, "film's_density_g/cm³": 5.66}, "charge": "−1", "hydrogen_is": "H on metal", "atoms_within_4_Å_of_the_defect_or_described_below,_by_their_numbers_in_this_cell,_xyz_in_Å": "H 171: 0.00 0.00 0.00; Ga 20: -0.25 -0.24 1.62; In 4: -1.81 -0.82 -0.76; O 102: -0.16 -1.91 -1.43; O 132: -2.16 0.42 0.98; O 159: 1.66 0.33 1.75; In 5: 1.94 1.47 -0.21; O 74: 0.18 2.60 0.42; O 164: -0.08 -2.10 1.62; O 90: -1.67 1.23 -1.69; Zn 63: -1.67 2.26 -0.04; In 16: 1.07 -2.83 -0.01; O 153: 3.16 -0.23 -0.28; O 100: -0.55 0.60 3.22; O 165: 1.78 1.72 -2.29; Zn 57: -0.27 1.69 -2.91; Ga 28: 3.03 -0.94 1.42; O 127: -2.43 -2.72 0.03; Zn 60: 1.05 1.60 3.15; O 134: 0.37 -0.12 -3.76; O 110: 2.52 -2.67 -1.50", "about_this_form": ["This form came from a search for H on metal, which usually isn't the lowest at this charge: in r²SCAN a hydroxyl beside a metal–metal bond is often lower.", "The film doesn't go back once this defect is undone, so its changes include a lasting rearrangement."], "nuclei": [{"nucleus": "²H of atom 171", "is": "an H on metal", "neighbours_(and_how_many_O_each_metal_has)": "Ga at 1.65 Å (4 O), In at 2.13 Å (5 O), In at 2.44 Å (5 O); nearest O at 2.39 and 2.41 Å", "C_Q_MHz": {"r²SCAN": 0.041, "LAK": 0.042, "HSE06": 0.042}, "η": {"r²SCAN": 0.84, "LAK": 0.84, "HSE06": 0.84}}, {"nucleus": "¹⁷O of atom 159", "is": "the most changed O within 4 Å", "neighbours_(and_how_many_O_each_metal_has)": "Ga at 1.89 Å (4 O), Zn at 1.99 Å (4 O), Ga at 1.99 Å (4 O), In at 2.29 Å (5 O)", "from_the_defect_Å": 2.43, "in_the_perfect_film": "Ga at 1.91 Å (4 O), Ga at 1.94 Å (4 O), Zn at 2.08 Å (4 O), In at 2.28 Å (5 O)", "moved_from_there_Å": 0.32, "in_the_perfect_film_in_r²SCAN": {"C_Q_MHz": 2.2, "η": 0.66}, "C_Q_MHz": {"r²SCAN": -2.93, "LAK": -2.81, "HSE06": -2.99}, "η": {"r²SCAN": 0.46, "LAK": 0.49, "HSE06": 0.44}}, {"nucleus": "⁷¹Ga of atom 20", "is": "the nearest metal to an H on metal", "neighbours": "O at 1.83, 1.87, 1.99 and 2.12 Å; H at 1.65 Å; nearest metal Zn at 2.72 Å", "from_the_defect_Å": 1.65, "in_the_perfect_film": "O at 1.81, 1.82, 1.84 and 1.91 Å; nearest metal Zn at 2.74 Å", "moved_from_there_Å": 0.44, "in_the_perfect_film_in_r²SCAN": {"C_Q_MHz": 29.6, "η": 0.7}, "C_Q_MHz": {"r²SCAN": -26.8, "LAK": -26.9, "HSE06": -27.7}, "η": {"r²SCAN": 0.36, "LAK": 0.38, "HSE06": 0.38}}], "other_atoms_within_4_Å": {"columns": "the atom (and its neighbours), its distance from the defect in Å, C_Q in MHz in the perfect film in r²SCAN, the same here in r²SCAN, LAK and HSE06, and η here in r²SCAN", "rows": ["In 4 (5 O and 1 H, was 5 O) 2.13 -208 -219 -217 -229 0.97", "O 102 (In3) 2.39 5.79 6.22 5.73 6.50 0.12", "O 132 (InGa2Zn) 2.41 3.70 -2.94 -2.77 -3.10 0.71", "In 5 (5 O and 1 H, was 5 O) 2.44 224 231 230 243 0.51", "O 74 (InGaZn) 2.64 4.52 4.30 3.93 4.54 0.29", "O 164 (InGaZn) 2.65 5.14 4.58 4.31 4.71 0.47", "O 90 (InZn3) 2.67 1.30 1.66 1.49 1.74 0.42", "Zn 63 (4 O, was 5 O) 2.81 -19.2 18.0 18.5 18.4 0.66", "In 16 (5 O) 3.02 234 279 275 293 0.49", "O 153 (In2Ga) 3.18 5.21 5.01 4.57 5.30 0.30", "O 100 (GaZn2) 3.32 5.05 5.16 4.88 5.31 0.10", "O 165 (InGaZn2) 3.37 -4.13 -4.11 -3.91 -4.32 0.46", "Zn 57 (5 O, was 4 O) 3.38 28.9 24.1 24.6 24.7 0.92", "Ga 28 (4 O) 3.47 22.6 18.6 18.5 19.1 0.80", "O 127 (In2Ga) 3.65 4.25 4.73 4.41 4.93 0.57", "Zn 60 (4 O) 3.69 -21.7 -21.2 -21.3 -22.1 0.71", "O 134 (InGa2Zn) 3.78 -3.27 3.47 3.30 3.58 0.94", "O 110 (In2Ga) 3.96 5.58 5.60 5.25 5.80 0.26"]}, "run_times": ["r²SCAN ground state, with core levels and field gradients, in VASP, 2 runs (171 to 172 atoms): 694 to 909 s each on 16 vCPUs (AMD EPYC, Intel Xeon).", "LAK ground state, with core levels and field gradients, in VASP (172 atoms): 899 s on 16 vCPUs (Intel Xeon).", "HSE06 ground state, with core levels and field gradients, in VASP (172 atoms): 4,602 s on 16 vCPUs (Intel Xeon)."]}